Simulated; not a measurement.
{"formula": "CsK2OsO4", "space_group": "I-4m2", "property": "Bader charges", "method": {"name": "r²SCAN, with Bader's analysis of the density", "program": "our DFT code", "known_error": "In our tests on over 100 crystals, our DFT code's and VASP's mean charges of an element differed by 0.01 e in the median, and by about 0.3 e at most, in perchlorates, where our DFT code's match a calculation with all the electrons."}, "notes": ["Sites are numbered by element in the order of the structure's list, and are given only where an element's atoms differ by 0.05 e or more.", "A range is over the atoms of one site, which the magnetic order or its distortion makes unlike.", "A Bader charge is not an oxidation state: in a salt it's usually smaller, and in an alloy it also counts how the atoms share the space.", "Our own script averages the atoms' charges, and gives any maximum of the density on a bond between two like atoms of a non-metal or metalloid to those atoms.", "The values leave out spin–orbit coupling.", "The remaining notes are on the crystal's structure and ground state.", "The magnetic orders were compared without spin–orbit coupling, which is strong on Os, and can change which is lowest.", "r²SCAN can choose the wrong magnetic order, or give one to a crystal that really has none."], "caution": "The crystal's structure or ground state is in some doubt; see the notes after the results.", "structure": {"cell": {"a": 6.433, "c": 7.703}, "sites": [["Cs", "2a", 0, 0, 0], ["K", "2b", 0, 0, 0.5], ["K", "2c", 0, 0.5, 0.25], ["Os", "2d", 0, 0.5, 0.75], ["O", "8h", 0.2979, 0.7979, 0.25]], "relaxed_in": "r²SCAN", "starting_structure": "a calculated one from the Alexandria database"}, "values": {"mean_charges_e": {"Cs": 0.84, "K": 0.86, "Os": 1.83, "O": -1.1}, "charges_of_unlike_sites_e": {"O": {"from": -1.13, "to": -1.06}}, "mean_basin_volumes_Å3": {"Cs": 30.9, "K": 20.7, "Os": 21.1, "O": 16.5}}, "ground_state": {"method": "r²SCAN", "program": "our DFT code", "energy_above_hull_meV_per_atom": 35, "magnetic_order": "antiferromagnetic", "kind_of_order_is_decided_in_this_method": false}, "notes_on_the_results": {"notes": ["The remaining notes are on the crystal's structure and ground state.", "The magnetic order is undecided, since the lowest states are too close to rank with confidence.", "The gap depends on the order: in r²SCAN and on the same k-points, another state, with a net moment of 1.0 μB per formula unit, has a gap that is 0.11 eV narrower.", "In its magnetic order, a distortion strains the crystal by up to 0.7% and shifts atoms by up to 0.03 Å, which is averaged out in the structure that is given.", "Without a U, the gap in r²SCAN of a compound with moments on an open d shell can be several times too narrow."]}, "run_times": {"this_property": ["Our DFT code, r²SCAN single point with Bader charges (16 atoms, 144 k-points, spin-polarised): 43 s on 16 vCPUs (Intel Xeon)."]}}